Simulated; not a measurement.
{"series": "The residual resistivity of Al (fcc) with I on sites of Al", "what_changes": "their number", "about": "These values are gathered from the members' own records, and the series may have further members that aren't given here. A pair of members is compared in the methods that have both. The methods disagree on it if two put it in opposite orders, each by more than any stated margin, and it's otherwise too close to tell if one is within that margin. Signs are counted likewise. A percentage is null where the mean size is within the margin. Agreement between methods doesn't show that they're right.", "quantities": [{"quantity": "the residual resistivity, in µΩ·cm", "methods_and_checks": ["The Kubo–Greenwood formula on plane-wave DFT in VASP, with our own extrapolation from an added scattering rate η to none, in three random supercells of about 200 sites, with their atoms at rest after relaxations by a learned potential and then PBEsol. The cells' scatter leaves a value unsure by several per cent or more, in all the methods alike, so close members' order is unsure. We didn't calculate whether a crystal would hold so much disorder. We compared about 680 of our results with about 3 defects for each 100 sites, in PBEsol, with the dilute limit by another method and program, which they needn't match exactly. In hosts with ample carriers, about 530 defects with no spin gave a median of 0.99 times that limit, with four fifths between 0.78 and 1.22 times, and all between 0.3 and 2.5. Another 70 weak scatterers, whose limit is under 5 µΩ·cm, gave 0.8 to 2.3 times, and 34 that were run with spin 0.2 to 1.9. In semimetals and other hosts with few carriers, 46 gave 0.1 to 3.3 times. That leaves out the cases that we call unresolved and ten whose guests lay in another place, and no larger amount was compared. The functionals share these errors, so their spread is no bound on them. This method narrowly passed its lab check on crystals. r²SCAN (or PBEsol, for three with moments) was off by a factor of 1.32 on average, where our limit for passing is 1.35, against the measured residual resistivities of 21 crystals with 2 to 26% of vacancies or solutes. It gave 0.6 to 1.3 times the measured value, but 3.5 times for one nitride whose perfect crystal is unstable. It put in the right order all ten pairs that differ only in amount, and whose measured values differ by over 20%. None had interstitials or exchanged atoms, and none was of NiAl, TiN, Ru, Mo, Rh or Ir."], "members": [{"member": "2.9 for each 100 of all its sites", "note": "In the relaxation up to 16 of a cell's atoms on sites moved by over 0.6 Å, so many of its defects may have changed their form, and the name says only how they began. A cell changed its shape by 4%, which a film's surroundings might not allow.", "r²SCAN": 11.3, "PBEsol": 9.8, "LDA": 9.6}, {"member": "5.8 for each 100 of all its sites", "note": "In the relaxation up to 57% of a cell's atoms on sites moved by over 0.6 Å, so the lattice has partly rebuilt itself, and the name says only how it began. A cell changed its shape by 12%, which a film's surroundings might not allow.", "r²SCAN": 30.8, "PBEsol": 27.7, "LDA": 27.4}], "agreement": {"margin": 2.0, "all methods": {"on_each_member's_sign": {"agree": 2, "disagree": 0}, "on_each_pair's_order": {"agree": 1, "disagree": 0}}, "PBEsol against r²SCAN": {"on_each_member's_sign": {"agree": 2, "disagree": 0}, "on_each_pair's_order": {"agree": 1, "disagree": 0}, "mean_difference": -2.3, "mean_absolute_difference_as_percent_of_the_mean_size": 10.9, "mean_absolute_difference_in_changes_between_members_as_percent_of_their_mean_size": 8.2}, "LDA against r²SCAN": {"on_each_member's_sign": {"agree": 2, "disagree": 0}, "on_each_pair's_order": {"agree": 1, "disagree": 0}, "mean_difference": -2.55, "mean_absolute_difference_as_percent_of_the_mean_size": 12.1, "mean_absolute_difference_in_changes_between_members_as_percent_of_their_mean_size": 8.7}}}]}